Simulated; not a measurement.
{"formula": "V2WPt8", "space_group": "C2/m", "property": "magnetic ground state among collinear orders", "method": {"name": "r²SCAN", "program": "dft", "known_error": "On metals of V to Ni other than oxides and halides in our tests, it told rightly whether a magnet has a net moment or is an antiferromagnet in 82 of 96, made strong magnets' net moments 14% too large on average, and gave moments to 13 of 22 that have no magnetic order. Its competing phases and elements may have used any of our builds. Put on one zero, their energies agreed within 0.13 meV per atom in nine of ten, but about one magnetic run in fifty ended in another state."}, "notes": ["The moments are spins alone, and a site's is that within a sphere whose radius is about 0.4 of its atom's shortest bond.", "A label such as Pt1 counts that element's sites, in the structure's order.", "The values with spin–orbit coupling rest on a further run, with no atom moved and the spins started along c. All the others leave it out.", "Plain r²SCAN's moments in the antiferromagnetic metals that we tested were about right where the measured ones are large, but 1 to 2 μB too high where those are about 2 μB or less. Plain r²SCAN also gives moments, small or large, to many metals that have no magnetic order."], "caution": "Some of these results are doubtful; see the notes after them.", "values": {"magnetic_order": "antiferromagnetic", "kind_of_order_is_decided_in_this_method": true, "net_moment_μB_per_formula_unit": 0.0, "site_moments_μB": {"V": [1.3, -1.3], "Pt1": [0.04, -0.04], "Pt2": [0.06, -0.06], "Pt3": [0.04, -0.04]}, "with_spin_orbit": {"sizes_of_spin_moments_μB": {"V": 1.26}}, "without_it_on_the_same_k_points": {"sizes_of_spin_moments_μB": {"V": 1.29}}, "list_of_orders": [{"order": "the ground state's order (spins opposed in none of the V–V pairs at 2.89 Å, none at 4.75 Å and all at 5.95 Å)", "energy_meV_per_magnetic_atom": -6.3}, {"order": "spins opposed in none of the V–V pairs at 2.89 Å, all at 4.75 Å and all at 5.95 Å", "energy_meV_per_magnetic_atom": -1.8}, {"order": "parallel spins", "energy_meV_per_magnetic_atom": 0}, {"order": "spins opposed in none of the V–V pairs at 2.89 Å, all at 4.75 Å and none at 5.95 Å", "energy_meV_per_magnetic_atom": 5.8}, {"order": "spins opposed in all of the V–V pairs at 2.89 Å, all at 4.75 Å and none at 5.95 Å", "energy_meV_per_magnetic_atom": 47}]}, "structure": {"cell": {"a": 14.082, "b": 3.906, "c": 6.227, "beta": 106.5}, "sites": [["V", "4i", 0.2796, 0, 0.3608], ["W", "2a", 0, 0, 0], ["Pt", "4i", 0.1009, 0, 0.4484], ["Pt", "4i", 0.1813, 0, 0.9143], ["Pt", "4i", 0.3614, 0, 0.8114], ["Pt", "4i", 0.4549, 0, 0.2679]], "relaxed_in": "r²SCAN", "starting_structure": "a calculated one from the Alexandria database"}, "ground_state": {"method": "r²SCAN", "program": "dft", "energy_above_hull_meV_per_atom": 42}, "notes_on_the_results": {"notes": ["By their coarse meshes of k-points, the list's energies can be several meV off.", "Spins are parallel out to 4.75 Å, and opposed in all of the V–V pairs at 5.95 Å and in none at 6.23 Å. The spins form alternating (012) layers, 1.2 Å apart.", "This is the lowest state found from 14 collinear starts. The list's distances and energies, per V, are from rougher runs with fewer k-points, on the structure relaxed from parallel spins. With the full k-points, and relaxed only where that promised a gain, this state lies 5.4 meV per V below parallel spins. Relaxing this order promised next to no gain, so its structure is the one to which the parallel start relaxed. The list leaves out further states, from +12.4 up."]}}